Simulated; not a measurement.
{"material": "amorphous SiO₂/largely crystalline HfO₂ with an oxide layer of 50% Hg and 50% Ta", "family": "dipole layers between amorphous silica and largely crystalline hafnia", "design": {"dopant": "Hg", "codopant": "Ta", "share": 50}, "added_cations_1e14_per_cm2": {"Hg": 3.63, "Ta": 3.63}, "method": "Learned potentials made this structure. NEP89 quenched the two films, and PET-MAD relaxed them, and then, with every mass set to 25 u, melted the middle of the stack at 5000 K, held it at 3200 K for 4.5 ps, cooled it to 1400 K in 9 ps and then to 100 K, and relaxed it. r²SCAN at 500 eV (PAW, Γ point, dipole correction) then relaxed it for up to 12 steps, towards 0.12 eV/Å. Atoms tagged 0 stayed where the potentials put them, and those tagged 2 moved as one body. The undoped stacks' and crystalline oxides' values were calculated beforehand in the DFT code, with the same PAW files. A threshold shift is the vacuum step of a blank, which is the same stack with a layer of HfO₂, less this stack's.", "check_against_measurements": "This method missed its check: for six elements, differences between mean shifts were 0.32 V off, where 0.25 was allowed and predicting no change gives 0.44. That supports a large change's direction, and not its size. The other quantities are unchecked. No measured shift was compared for Hg.", "limits": "There is no silicon channel, gate metal or fixed charge, and the layer was put at the interface by hand. The potentials have no explicit long-range electrostatics. PET-MAD's energies favour large dipoles more than r²SCAN's do, so it probably exaggerates differences between layers. The slab's free faces can set its gap. The melt's height is fixed by an assumed volume for each oxide, which the added thickness mostly repeats.", "note": "This is one small glass. Its step scatters from glass to glass by 0.6 to 1.2 V, depending on the layer, so only the mean of many is a prediction. A state's shares are as the DFT code divides it among the atoms, and another division would give other shares.", "zero_of_the_shifts": "The blank only adds HfO₂ to HfO₂, which should shift nothing, yet its vacuum step lies 0.26 ± 0.05 V from that of the stack with no layer, for an unknown cause. So the zero of these shifts is unsure by about that much, and those from the blank were mostly more negative than the measured ones.", "r2SCAN": {"vacuum_step_hafnia_less_silica_eV": -0.75, "slab_gap_eV": 3.081, "highest_filled_state_shares": {"Si": 0.0, "O": 0.82, "Hf": 0.02, "Ta": 0.01, "Hg": 0.15}, "lowest_empty_state_shares": {"Si": 0.01, "O": 0.54, "Hf": 0.06, "Ta": 0.02, "Hg": 0.38}, "threshold_shift_V": -1.045, "largest_force_left_eV_per_angstrom": 0.492, "dopants": {"Hg": {"effective_coordination_number": 2.11, "oxygen_bond_angstrom": 2.047, "share_of_its_oxygens_on_Si": 0.0, "share_of_its_oxygens_on_Hf": 0.71}, "Ta": {"effective_coordination_number": 4.91, "oxygen_bond_angstrom": 1.936, "share_of_its_oxygens_on_Si": 0.05, "share_of_its_oxygens_on_Hf": 0.85}}, "Si_O_Si_bridges": 47, "oxygens_on_one_Si": 2, "O_O_bonds": 0}, "structure_from_the_learned_potentials": {"cell_angstrom": [10.5, 10.5, 29.0], "elements": "Si O O Si O O Si O O O O O O O O O O O Si Si O Si O O O O Si Si O O Si O O Si Si O Si O Si Si O O O O Si Si O O O O O O O Si Si O O O Si Si Si O O Si O O O Si O O O Si O O O O Hf O O O O Hf O O O O Hf O O O O O O Hf O Hf O O Hf O O O O Hf Hf Hf Hf Hf O Hf Hf Hf Hf O Hf Hf Hf O Hf O O O O Hf O Hf O O O O O O O O O O Hf O O Hf O Hf O O O Ta Hg O Hg O O O O O Ta Hg O O O O Ta O O Hg O Ta", "tags": "0010011010001101100100001001101110110010011110000110110111001001011101011112112111121122221212222122122211212111212211221112211122121222112221121111111111111111111111", "positions_angstrom": [[9.808, 4.388, 5.835], [6.827, 3.411, 7.629], [9.488, 6.955, 11.918], [0.954, 9.727, 6.283], [6.502, 7.398, 5.287], [4.847, 6.801, 9.756], [2.975, 4.495, 8.991], [2.878, 5.903, 8.191], [8.572, 7.771, 9.594], [0.759, 0.532, 5.297], [5.803, 4.938, 5.839], [9.678, 7.114, 7.291], [5.27, 5.679, 12.061], [3.969, 1.484, 11.407], [9.866, 4.404, 7.45], [2.901, 8.281, 9.021], [9.24, 1.41, 11.826], [4.779, 7.23, 7.124], [6.358, 0.833, 6.271], [8.146, 0.266, 12.226], [8.28, 4.0, 5.441], [10.03, 7.358, 5.727], [0.396, 3.266, 5.342], [7.738, 0.859, 7.169], [6.294, 4.526, 9.911], [0.888, 8.255, 5.601], [6.811, 3.658, 6.032], [9.508, 8.183, 10.866], [2.676, 9.79, 11.138], [4.859, 0.7, 6.987], [10.413, 4.135, 8.943], [2.907, 7.214, 11.469], [8.064, 0.302, 13.875], [3.263, 0.778, 7.421], [5.818, 3.382, 8.879], [3.292, 4.798, 10.566], [3.914, 7.117, 8.467], [10.159, 9.804, 7.305], [5.581, 1.734, 11.26], [6.037, 6.415, 6.482], [4.265, 3.652, 8.448], [10.322, 4.622, 12.603], [5.91, 1.971, 9.678], [1.513, 3.832, 8.879], [4.079, 6.145, 11.049], [0.844, 1.93, 6.147], [7.196, 6.24, 7.641], [6.655, 10.052, 5.29], [10.175, 5.834, 5.161], [1.189, 1.362, 10.705], [9.972, 5.343, 9.961], [2.39, 1.992, 6.71], [0.585, 8.396, 10.463], [2.732, 0.799, 10.577], [7.415, 8.677, 5.684], [8.774, 9.388, 11.663], [9.734, 2.925, 9.764], [3.153, 0.897, 9.02], [9.21, 0.554, 7.816], [8.287, 7.394, 8.059], [10.086, 1.515, 10.439], [6.299, 2.237, 5.426], [8.869, 8.301, 5.04], [2.223, 8.381, 10.513], [10.222, 1.77, 7.347], [7.893, 4.937, 11.868], [6.61, 0.554, 11.744], [6.367, 4.568, 11.526], [7.6, 8.695, 7.326], [9.33, 0.454, 9.434], [2.43, 9.941, 6.951], [9.428, 5.385, 11.505], [1.814, 8.309, 19.784], [6.155, 2.56, 20.133], [6.44, 5.365, 20.24], [6.319, 9.029, 23.949], [9.656, 3.332, 17.676], [1.248, 0.388, 18.397], [2.821, 9.032, 23.951], [1.076, 3.231, 18.33], [9.825, 7.744, 18.993], [7.908, 1.551, 19.852], [0.762, 6.306, 15.452], [4.566, 6.626, 21.947], [9.871, 5.617, 20.385], [6.397, 4.672, 16.01], [4.564, 2.629, 23.523], [9.818, 6.59, 23.908], [1.068, 9.351, 22.138], [2.818, 3.777, 23.961], [9.876, 0.245, 20.235], [6.315, 1.336, 23.894], [8.958, 5.3, 17.967], [2.818, 10.466, 22.418], [1.06, 1.381, 21.938], [6.32, 10.467, 22.421], [4.564, 1.376, 21.937], [7.349, 7.365, 17.685], [9.819, 10.47, 22.424], [9.819, 9.034, 23.956], [9.969, 3.611, 15.665], [4.569, 9.349, 22.132], [8.068, 1.38, 21.942], [4.57, 7.883, 23.528], [1.023, 1.75, 19.848], [6.639, 6.802, 15.89], [1.065, 2.628, 23.528], [9.854, 10.095, 18.111], [6.313, 3.777, 23.951], [2.843, 9.559, 18.617], [8.065, 6.446, 19.596], [9.915, 6.93, 17.004], [8.071, 7.883, 23.528], [6.6, 7.852, 20.018], [6.316, 5.217, 22.427], [2.816, 5.218, 22.433], [4.822, 6.58, 19.832], [1.191, 6.036, 18.07], [1.068, 7.885, 23.533], [9.816, 1.338, 23.898], [2.866, 4.135, 16.312], [2.988, 2.792, 19.907], [4.748, 7.038, 15.559], [9.818, 5.22, 22.434], [8.071, 6.629, 21.946], [10.005, 5.128, 14.512], [4.549, 0.319, 18.417], [6.161, 0.115, 20.333], [8.069, 4.103, 22.141], [8.072, 9.352, 22.136], [2.704, 5.612, 20.215], [2.818, 6.59, 23.904], [9.678, 1.319, 17.11], [2.814, 1.335, 23.889], [1.067, 4.104, 22.146], [6.321, 6.587, 23.898], [6.198, 9.316, 18.687], [5.966, 3.093, 12.085], [4.563, 4.1, 22.136], [8.066, 2.631, 23.528], [9.815, 3.78, 23.96], [2.949, 4.252, 18.326], [4.427, 5.558, 18.234], [1.064, 6.631, 21.95], [7.596, 2.804, 17.988], [6.139, 3.052, 16.849], [3.299, 9.622, 15.315], [6.304, 1.641, 15.672], [2.841, 6.498, 15.642], [2.252, 8.853, 16.848], [4.805, 10.234, 14.072], [2.897, 0.326, 20.357], [7.905, 10.466, 18.536], [9.756, 8.854, 16.568], [0.961, 6.672, 19.832], [2.168, 2.488, 15.463], [6.98, 8.364, 14.591], [1.566, 0.806, 14.594], [4.608, 2.861, 17.988], [8.654, 6.271, 15.354], [4.562, 1.626, 19.843], [4.402, 8.266, 18.842], [6.026, 9.572, 16.666], [10.024, 0.633, 14.796], [9.591, 2.683, 19.708], [6.414, 10.112, 14.963]]}, "structure_after_r2SCAN": {"cell_angstrom": [10.5, 10.5, 29.0], "elements": "Si O O Si O O Si O O O O O O O O O O O Si Si O Si O O O O Si Si O O Si O O Si Si O Si O Si Si O O O O Si Si O O O O O O O Si Si O O O Si Si Si O O Si O O O Si O O O Si O O O O Hf O O O O Hf O O O O Hf O O O O O O Hf O Hf O O Hf O O O O Hf Hf Hf Hf Hf O Hf Hf Hf Hf O Hf Hf Hf O Hf O O O O Hf O Hf O O O O O O O O O O Hf O O Hf O Hf O O O Ta Hg O Hg O O O O O Ta Hg O O O O Ta O O Hg O Ta", "tags": "0010011010001101100100001001101110110010011110000110110111001001011101011112112111121122221212222122122211212111212211221112211122121222112221121111111111111111111111", "positions_angstrom": [[9.808, 4.388, 5.835], [6.827, 3.411, 7.629], [9.526, 6.893, 11.896], [0.954, 9.727, 6.283], [6.502, 7.398, 5.287], [4.853, 6.776, 9.745], [2.973, 4.494, 8.991], [2.878, 5.903, 8.191], [8.568, 7.737, 9.593], [0.759, 0.532, 5.297], [5.803, 4.938, 5.839], [9.678, 7.114, 7.291], [5.291, 5.648, 12.054], [3.979, 1.462, 11.392], [9.866, 4.404, 7.45], [2.921, 8.285, 9.024], [9.217, 1.36, 11.861], [4.779, 7.23, 7.124], [6.358, 0.833, 6.271], [8.145, 0.179, 12.249], [8.28, 4.0, 5.441], [10.03, 7.358, 5.727], [0.396, 3.266, 5.342], [7.738, 0.859, 7.169], [6.317, 4.51, 9.908], [0.888, 8.255, 5.601], [6.811, 3.658, 6.032], [9.531, 8.129, 10.854], [2.658, 9.783, 11.126], [4.859, 0.7, 6.987], [10.412, 4.108, 8.936], [2.939, 7.213, 11.472], [7.977, -0.02, 13.85], [3.263, 0.778, 7.421], [5.817, 3.376, 8.879], [3.297, 4.797, 10.564], [3.914, 7.117, 8.467], [10.159, 9.804, 7.305], [5.597, 1.694, 11.241], [6.037, 6.415, 6.482], [4.265, 3.652, 8.448], [10.38, 4.451, 12.41], [5.904, 1.96, 9.658], [1.516, 3.822, 8.874], [4.1, 6.134, 11.052], [0.844, 1.93, 6.147], [7.196, 6.24, 7.641], [6.655, 10.052, 5.29], [10.175, 5.834, 5.161], [1.181, 1.36, 10.707], [9.941, 5.346, 9.892], [2.39, 1.992, 6.71], [0.603, 8.334, 10.432], [2.72, 0.792, 10.578], [7.415, 8.677, 5.684], [8.807, 9.35, 11.603], [9.736, 2.912, 9.785], [3.142, 0.89, 9.018], [9.21, 0.554, 7.816], [8.287, 7.394, 8.059], [10.068, 1.498, 10.475], [6.299, 2.237, 5.426], [8.869, 8.301, 5.04], [2.234, 8.365, 10.513], [10.222, 1.77, 7.347], [7.918, 4.888, 11.891], [6.636, 0.523, 11.686], [6.387, 4.536, 11.52], [7.6, 8.695, 7.326], [9.331, 0.456, 9.43], [2.43, 9.941, 6.951], [9.45, 5.338, 11.45], [1.378, 7.84, 19.394], [5.808, 2.061, 19.905], [6.067, 4.852, 19.994], [5.966, 8.534, 23.705], [9.288, 2.764, 17.413], [0.846, -0.156, 18.127], [2.468, 8.537, 23.707], [0.728, 2.642, 18.022], [9.42, 7.209, 18.807], [7.534, 1.04, 19.616], [0.481, 5.723, 15.297], [4.212, 6.131, 21.702], [9.527, 5.094, 20.142], [6.072, 4.212, 15.768], [4.211, 2.134, 23.279], [9.464, 6.095, 23.664], [0.714, 8.856, 21.894], [2.464, 3.282, 23.716], [9.584, -0.302, 20.044], [5.962, 0.841, 23.65], [8.636, 4.686, 17.755], [2.465, 9.971, 22.173], [0.707, 0.886, 21.694], [5.966, 9.972, 22.177], [4.21, 0.881, 21.693], [7.139, 6.766, 17.379], [9.466, 9.976, 22.18], [9.466, 8.539, 23.711], [9.719, 3.026, 15.435], [4.215, 8.854, 21.888], [7.715, 0.885, 21.697], [4.216, 7.388, 23.283], [0.694, 1.208, 19.595], [6.364, 6.292, 15.61], [0.712, 2.134, 23.284], [9.512, 9.4, 18.047], [5.959, 3.282, 23.706], [2.506, 9.089, 18.282], [7.71, 5.888, 19.348], [9.556, 6.348, 16.779], [7.717, 7.388, 23.284], [6.244, 7.32, 19.679], [5.963, 4.722, 22.182], [2.463, 4.723, 22.189], [4.461, 6.079, 19.58], [0.846, 5.47, 17.872], [0.715, 7.39, 23.288], [9.462, 0.843, 23.654], [2.666, 3.622, 16.051], [2.612, 2.308, 19.688], [4.465, 6.614, 15.322], [9.464, 4.725, 22.19], [7.718, 6.134, 21.701], [9.764, 4.574, 14.306], [4.208, -0.17, 18.136], [5.761, -0.376, 20.076], [7.715, 3.608, 21.896], [7.718, 8.856, 21.891], [2.353, 5.137, 19.991], [2.465, 6.095, 23.66], [9.19, 0.648, 16.869], [2.46, 0.84, 23.644], [0.714, 3.609, 21.902], [5.968, 6.092, 23.654], [5.821, 8.843, 18.421], [5.979, 3.059, 12.065], [4.21, 3.605, 21.891], [7.713, 2.136, 23.283], [9.462, 3.285, 23.716], [2.558, 3.729, 18.072], [4.028, 5.065, 17.986], [0.71, 6.136, 21.706], [7.219, 2.239, 17.717], [5.744, 2.596, 16.608], [3.266, 9.197, 14.913], [5.833, 1.215, 15.434], [2.559, 6.036, 15.462], [2.118, 8.565, 16.421], [4.802, 9.731, 13.69], [2.538, -0.173, 20.073], [7.602, 9.863, 18.444], [9.577, 8.266, 16.42], [0.617, 6.165, 19.615], [2.149, 2.025, 14.995], [6.824, 7.872, 14.361], [1.508, 0.434, 13.963], [4.245, 2.361, 17.808], [8.379, 5.69, 15.106], [4.207, 1.139, 19.594], [4.026, 7.781, 18.605], [5.913, 9.147, 16.428], [10.31, 0.218, 15.169], [9.246, 2.107, 19.426], [6.345, 9.64, 14.697]]}, "run_times": ["melt and quench of 2 cells with the learned potential PET-MAD, 64 runs (166 atoms): 2,967 to 5,848 s each on 4 vCPUs (AMD EPYC, Intel Xeon).", "r²SCAN relaxation, 120 runs (166 atoms): 178 to 1,209 s each on 16 vCPUs (AMD EPYC, Intel Xeon).", "HSE06 single point, 3 runs (166 atoms): 631 to 930 s each on 16 vCPUs (AMD EPYC, Intel Xeon)."]}